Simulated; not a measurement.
{"formula": "Zr2Ti4N3S3", "space_group": "C2/c", "property": "electric field gradients and quadrupole couplings", "method": {"name": "r²SCAN", "program": "dft", "known_error": "In our tests on 74 crystals, 83 quadrupole couplings of various elements lay typically 10% from the measured ones, and within 25% four times in five, though small ones can be far off."}, "notes": ["The gradients are for atoms at rest. Vzz is the tensor's principal value of largest size. A coupling is the size of eQVzz/h, for the isotope's tabulated quadrupole moment Q (Stone, IAEA, INDC(NDS)-0833, 2021). A site's number counts its element's sites in the structure's order."], "caution": "Some of these results are doubtful; see the notes after them.", "structure": {"cell": {"a": 9.83, "b": 5.674, "c": 11.795, "beta": 106.07}, "sites": [["Zr", "8f", 0.0503, 0.0835, 0.8991], ["Ti", "8f", 0.1142, 0.419, 0.0921], ["Ti", "8f", 0.2183, 0.4154, 0.4079], ["N", "4c", 0.25, 0.25, 0], ["N", "8f", 0.0859, 0.2582, 0.5], ["S", "4e", 0, 0.5653, 0.25], ["S", "8f", 0.1759, 0.0929, 0.2501]], "relaxed_in": "r²SCAN", "starting_structure": "a calculated one from the Open Quantum Materials Database"}, "values": {"sites": {"Zr": {"Vzz_1e21_V_per_m2": -1.3, "asymmetry": 0.95, "isotope": "91Zr", "quadrupole_coupling_size_MHz": 5.55, "highest_NQR_line_MHz": 1.48}, "Ti1": {"Vzz_1e21_V_per_m2": 1.48, "asymmetry": 0.62, "isotope": "49Ti", "quadrupole_coupling_size_MHz": 8.87, "highest_NQR_line_MHz": 1.82}, "Ti2": {"Vzz_1e21_V_per_m2": 1.47, "asymmetry": 0.61, "isotope": "49Ti", "quadrupole_coupling_size_MHz": 8.78, "highest_NQR_line_MHz": 1.81}, "N1": {"Vzz_1e21_V_per_m2": -1.03, "asymmetry": 0.14, "Vzz_axis": "towards a neighbouring Zr", "isotope": "14N", "quadrupole_coupling_size_MHz": 0.508, "highest_NQR_line_MHz": 0.4}, "N2": {"Vzz_1e21_V_per_m2": 0.59, "asymmetry": 0.07, "Vzz_axis": "towards a neighbouring Ti", "isotope": "14N", "quadrupole_coupling_size_MHz": 0.293, "highest_NQR_line_MHz": 0.225}, "S1": {"Vzz_1e21_V_per_m2": 3.42, "asymmetry": 0.2, "isotope": "33S", "quadrupole_coupling_size_MHz": 5.74, "highest_NQR_line_MHz": 2.89}, "S2": {"Vzz_1e21_V_per_m2": 3.46, "asymmetry": 0.2, "isotope": "33S", "quadrupole_coupling_size_MHz": 5.81, "highest_NQR_line_MHz": 2.93}}}, "ground_state": {"method": "r²SCAN", "program": "dft", "energy_above_hull_meV_per_atom": 113, "magnetic_order": "none"}, "notes_on_the_results": {"notes": ["By Löwdin's projections, N1's p orbital along the axis of Vzz holds 1.42 electrons, and the two across it 1.41 each on average; N2's p orbital along the axis of Vzz holds 1.41 electrons, and the two across it 1.42 each on average. These counts move charge from anions to cations, so they compare only between sites with like neighbours, and to about 0.03 electron. In our tests an imbalance of under 0.2 electron followed the gradient poorly.", "At Zr, Ti1, Ti2, S1 and S2, a coarser mesh of k-points may change the gradient by up to a quarter, or by 0.04 × 10²¹ V/m² where it is small.", "Where the asymmetry is near 1, Vzz's sign and axis say little."]}, "run_times": {"this_property": ["r²SCAN single point with electric field gradients, 2 runs (24 atoms): 19 s (288 k-points) and 65 s (576 k-points) on 16 vCPUs (Intel Xeon).", "r²SCAN single point (24 atoms, 288 k-points): 41 s on 16 vCPUs (Intel Xeon).", "Together these used 33 vCPU-minutes."]}}